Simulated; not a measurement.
{"material": "amorphous Si₆₉Y₃₁ oxide", "family": "silicate glasses and oxynitrides", "design": {"base": "Si", "second": "Y", "second_percent": 31, "third": null, "third_percent": 0, "fourth": null, "fourth_percent": 0, "nitrogen": 0}, "nominal_atomic_percent": {"O": 64.85, "Si": 24.25, "Y": 10.9}, "method": "One cell of this glass, which learned potentials quenched from the melt and DFT then relaxed. One cell's values scatter about the glass's. Springs kept the hot anions from pairing. So fast a quench leaves more disorder than a real glass has, and the composition may really crystallise or unmix. VASP then calculated the cells in r²SCAN+rVV10 at one k-point, without spin. A cell counts as relaxed if no force is over 0.15 eV/Å. A learned potential proposes how the ions follow a strain or a field, and directions in which it slides are pinned. That can leave one cell's modulus a fifth too high. The moduli are Voigt's averages, an upper bound. Neighbours are counted within 1.32 times the cation's usual distance to its three nearest anions, and their means are over the cations. The mean bond length averages each kind of bond's median. The formation energy is from the elements' crystals and molecules, whose runs had their own cutoff and k-meshes, with no correction. The electrons' responses are plain r²SCAN's. The spectrum is of independent electrons on a finer mesh, with the empty bands raised by HSE06's shift. Tauc's line is fitted where α is 30,000 to 200,000 per cm, and no gap is given where it ends well below the cells' lowest transitions. The index is at 633 nm, from ε∞ in a finite field, with that spectrum's dispersion.", "check_against_measurements": {"summary": "Against measurements on dense films and bulk glasses of oxides and oxynitrides, this method's mean error, and its root-mean-square error in a change, were: density 1% low and 5% (45 cases); Young's modulus 18% low and 21% (29 cases); index 1% high and 3% (34 cases); dielectric constant κ 3% low and 37% (76 cases); Tauc gap 13% low and 23% (31 cases, and 1 with no value). Over amorphous materials of all sorts, they were 1% high and 2% for 50 bond lengths, and 1% high and 13% for 53 coordination numbers. No formation energy or thermal conductivity was compared.", "properties": {"density": {"bar": "met", "least_change_taken_as_resolved": "12%"}, "Young's modulus": {"bar": "missed, with an error in a change of 21% (23% among films), against a bar of 11% and 64% for predicting no change", "least_change_taken_as_resolved": "26%"}, "refractive index": {"bar": "missed, with an error in a change of 4.1% among films, against a bar of 3.5% and 19% for predicting no change", "least_change_taken_as_resolved": "7%"}, "dielectric constant κ": {"bar": "missed, with an error in a change of 37% (45% among films), against a bar of 15% and 90% for predicting no change", "least_change_taken_as_resolved": "57%"}, "Tauc gap": {"bar": "missed, with an error in a change of 23%, against a bar of 9% and 39% for predicting no change", "least_change_taken_as_resolved": "26%"}, "mean bond length": {"bar": "missed, with an error in a change of 2.7% among films, against a bar of 2% and 22% for predicting no change", "least_change_taken_as_resolved": "4%"}, "mean coordination number": {"bar": "missed, with an error in a change of 13% (15% among films), against a bar of 10% and 69% for predicting no change", "least_change_taken_as_resolved": "17%"}}}, "atoms_in_the_cell": {"O": 66, "Si": 24, "Y": 12}, "density_g_per_cm3": 3.371, "youngs_modulus_gpa": 82.003, "mean_coordination": 4.778, "mean_bond_length_angstrom": 1.925, "formation_energy_ev_per_atom": -3.248, "static_dielectric_constant": 8.247, "refractive_index": 1.667, "tauc_gap_ev": 6.454, "bulk_modulus_gpa": 63.634, "shear_modulus_gpa": 31.902, "electronic_dielectric_constant": 2.734, "hse06_gap_between_levels_at_gamma_ev": 5.398, "failures": [], "structure_from_the_learned_potential": {"cubic_cell_side_angstrom": 11.128, "positions_angstrom": {"O": [[9.183, 1.31, 6.975], [0.687, 4.596, 10.946], [5.802, 7.739, 4.219], [3.524, 7.752, 5.497], [3.632, 5.249, 6.842], [11.115, 2.813, 4.05], [3.682, 10.499, 4.89], [10.826, 4.775, 2.26], [2.509, 2.12, 3.899], [10.499, 6.78, 0.559], [5.962, 4.216, 7.54], [0.45, 7.909, 4.318], [1.004, 2.1, 6.213], [8.206, 1.314, 9.314], [8.837, 8.177, 10.002], [1.121, 1.247, 1.86], [5.434, 10.043, 2.816], [10.709, 0.377, 8.812], [10.114, 5.665, 5.086], [1.767, 1.449, 9.905], [8.446, 0.997, 4.214], [5.442, 8.646, 8.784], [0.178, 10.135, 6.446], [5.307, 1.174, 0.837], [2.022, 4.348, 5.026], [2.758, 8.039, 0.168], [11.077, 5.033, 8.01], [3.332, 0.242, 2.17], [3.774, 7.562, 2.638], [7.411, 4.946, 5.377], [6.947, 6.668, 7.394], [6.545, 2.074, 6.238], [6.361, 4.059, 2.528], [9.168, 5.611, 9.714], [3.512, 3.638, 10.094], [4.946, 5.978, 9.536], [3.783, 10.174, 10.299], [5.389, 1.084, 3.649], [8.076, 9.482, 3.554], [1.158, 9.99, 10.321], [8.499, 4.387, 7.578], [1.616, 6.314, 1.756], [11.045, 7.399, 9.105], [5.777, 3.998, 11.082], [4.634, 1.935, 7.998], [3.888, 5.685, 0.733], [2.505, 8.554, 8.605], [2.155, 5.898, 8.823], [6.096, 8.886, 0.104], [10.551, 0.603, 0.096], [4.228, 5.555, 4.22], [1.214, 10.985, 4.028], [9.838, 2.282, 1.879], [8.823, 3.993, 3.628], [6.943, 6.23, 0.848], [8.141, 3.738, 0.604], [5.942, 0.04, 9.592], [6.251, 10.355, 5.571], [8.184, 6.779, 3.632], [8.092, 9.692, 7.39], [10.193, 2.992, 9.014], [7.7, 0.305, 1.73], [4.505, 3.283, 5.498], [0.842, 7.067, 6.668], [10.094, 10.924, 2.642], [9.571, 7.873, 6.216]], "Si": [[3.58, 4.656, 5.394], [4.475, 4.853, 10.593], [0.591, 0.361, 10.114], [7.166, 5.127, 6.995], [4.943, 0.392, 2.184], [0.381, 5.574, 1.047], [5.298, 2.879, 6.886], [9.563, 1.537, 8.498], [0.837, 6.431, 8.143], [3.03, 6.918, 1.328], [8.654, 5.473, 4.373], [10.185, 3.483, 2.894], [4.285, 7.18, 4.191], [9.89, 7.013, 10.236], [8.479, 10.971, 3.058], [10.794, 7.129, 5.435], [5.386, 9.701, 10.017], [1.438, 2.864, 4.885], [6.872, 4.593, 1.1], [9.666, 4.509, 8.628], [2.111, 0.783, 3.084], [2.516, 9.103, 10.098], [5.17, 10.658, 4.435], [10.704, 0.926, 1.665]], "Y": [[1.522, 3.718, 9.25], [6.807, 8.089, 2.279], [1.852, 9.294, 5.294], [6.946, 0.33, 7.511], [4.063, 1.409, 10.035], [6.866, 2.739, 4.153], [6.819, 7.162, 9.818], [10.588, 0.711, 5.347], [7.467, 1.746, 0.2], [10.065, 9.252, 7.922], [3.952, 7.074, 7.822], [7.512, 8.451, 5.609]]}}, "structure_relaxed_by_dft": {"cubic_cell_side_angstrom": 11.128, "positions_angstrom": {"O": [[9.07, 1.421, 7.188], [0.843, 4.615, 10.821], [5.666, 7.669, 4.259], [2.973, 7.773, 4.501], [4.187, 6.0, 6.297], [11.108, 3.02, 4.365], [3.576, 10.539, 5.174], [10.985, 4.641, 2.205], [2.42, 2.289, 4.188], [10.612, 6.707, 0.563], [5.938, 4.206, 7.523], [0.059, 8.213, 4.295], [1.069, 2.466, 6.618], [8.221, 1.201, 9.568], [8.99, 8.196, 10.037], [1.015, 1.501, 2.108], [5.217, 10.029, 2.953], [10.707, 0.398, 8.868], [10.056, 5.773, 4.986], [1.865, 1.392, 9.809], [8.814, 0.685, 4.478], [5.49, 8.608, 8.895], [0.116, 10.147, 6.609], [5.149, 1.015, 0.905], [2.034, 4.629, 5.316], [2.838, 7.818, 11.0], [11.01, 5.026, 7.946], [3.137, 0.339, 2.408], [4.22, 7.359, 2.145], [7.389, 5.154, 5.426], [6.955, 6.689, 7.552], [6.567, 2.158, 6.0], [6.601, 3.566, 2.23], [9.2, 5.673, 9.709], [3.574, 3.548, 9.696], [5.113, 5.871, 9.542], [3.812, 10.114, 10.346], [5.223, 1.095, 3.767], [7.984, 9.383, 3.54], [1.193, 9.964, 10.335], [8.442, 4.379, 7.63], [1.751, 6.291, 1.705], [0.058, 7.34, 9.085], [5.762, 3.722, 10.963], [4.911, 1.775, 7.903], [3.775, 5.357, 0.51], [2.551, 8.612, 8.482], [2.223, 5.75, 8.41], [6.207, 8.891, 0.174], [10.741, 0.809, 0.127], [4.137, 5.422, 3.843], [1.045, 0.061, 4.232], [9.75, 2.26, 2.161], [8.832, 4.021, 3.672], [6.898, 6.036, 0.763], [8.219, 3.638, 0.226], [5.975, 0.022, 9.668], [6.193, 10.389, 5.615], [8.077, 6.688, 3.428], [7.978, 9.716, 7.459], [10.174, 3.019, 9.104], [7.552, 0.61, 2.266], [4.25, 3.418, 5.739], [0.732, 7.133, 6.548], [9.998, 10.786, 2.33], [9.392, 7.836, 6.313]], "Si": [[3.662, 4.885, 5.303], [4.534, 4.646, 10.411], [0.664, 0.358, 10.109], [7.136, 5.171, 7.034], [4.749, 0.378, 2.317], [0.521, 5.494, 0.998], [5.348, 2.878, 6.791], [9.511, 1.547, 8.719], [0.83, 6.387, 7.97], [3.155, 6.735, 1.065], [8.575, 5.512, 4.343], [10.265, 3.522, 3.055], [4.203, 7.081, 3.828], [10.036, 7.004, 10.239], [8.582, 10.832, 3.185], [10.615, 7.258, 5.393], [5.436, 9.684, 10.107], [1.44, 3.136, 5.194], [6.966, 4.404, 0.887], [9.629, 4.512, 8.657], [1.979, 0.994, 3.322], [2.545, 9.08, 10.006], [5.016, 10.676, 4.564], [10.68, 0.989, 1.724]], "Y": [[1.491, 3.602, 9.025], [6.67, 7.97, 2.289], [1.711, 9.309, 5.257], [6.941, 0.438, 7.515], [4.133, 1.373, 9.946], [7.175, 2.303, 3.89], [6.961, 7.144, 9.85], [10.675, 0.859, 5.752], [7.308, 1.667, 0.356], [9.941, 9.218, 7.99], [4.064, 7.056, 8.046], [7.358, 8.459, 5.68]]}}, "run_times": ["melt and quench on the learned potential PET-MAD-S 1.6 (with VASP's single points, to correct its pressure), 6 runs (97 to 102 atoms): 4,780 to 7,473 s each on 4 vCPUs (AMD EPYC, Intel Xeon).", "r²SCAN+rVV10 relaxation in VASP, 6 runs (97 to 102 atoms): 351 to 2,126 s each on 16 vCPUs (AMD EPYC, Intel Xeon).", "r²SCAN response to a field in VASP, 4 runs (97 to 102 atoms): 1,488 to 2,009 s each on 16 vCPUs (AMD EPYC).", "r²SCAN+rVV10 force constants in VASP, 4 runs (97 to 102 atoms): 476 to 731 s each on 16 vCPUs (AMD EPYC).", "r²SCAN+rVV10 elastic constants in VASP, 6 runs (97 to 102 atoms): 883 to 1,351 s each on 16 vCPUs (AMD EPYC).", "HSE06 levels in VASP, 4 runs (97 to 102 atoms): 215 to 435 s each on 16 vCPUs (AMD EPYC).", "r²SCAN optical spectrum in VASP, 4 runs (97 to 102 atoms): 464 to 1,280 s each on 16 vCPUs (AMD EPYC).", "r²SCAN response to a field in VASP (again, by damped steps, as the Born charges had missed their sum rule), 2 runs (102 atoms): 2,403 to 3,397 s each on 16 vCPUs (AMD EPYC)."]}